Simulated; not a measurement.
{"formula": "V2AlC", "space_group": "P6_3/mmc", "property": "lattice thermal conductivity", "of": {"temperature_K": 600}, "method": {"name": "the phonons' Boltzmann equation with three-phonon, four-phonon and isotope scattering but none by electrons, and wave-like tunnelling between branches, on forces from r²SCAN", "program": "The DFT code, phono3py 4.13 and FourPhonon 1.3, with our own scripts for the force constants", "known_error": "In our test on six metals, against the lattice's part in published calculations that have the electrons' scattering, three came within 15% and three were about 2 to 4 times too high, and four carbides and nitrides that we checked for their high values were 4 to 9 times too high."}, "notes": ["The crystal is taken as perfectly ordered, and any mixing of its elements on one kind of site, as in a solid solution, would usually lower the conductivity, and greatly if their masses differ widely.", "The conductivity is a mean over directions, for the perfect lattice as it is at 0 K, whether or not that survives to this temperature.", "The force constants were fitted to the forces in 78 randomly displaced supercells, without the long-range forces of Born charges, which need a gap.", "In r²SCAN the crystal has no gap, or one of under 0.1 eV. Heat that electrons carry, which is most of a good metal's, is left out, and so is their scattering of phonons. In our test, InAs, InSb and black phosphorus, whose calculated gaps are under 0.1 eV, came within 13% of their measured conductivities. Cu, TiC and θ-TaN came within 15% of the lattice's part in published calculations that have that scattering, but W was 4 times as high. Al was about 2 to 3.5 times as high as published even without it.", "The strongest bonds set the cubic forces' share, which says little of a loosely held atom.", "The carriers' medians are weighted by the heat that each mode carries, and that of the free path needn't be the product of the other two. These medians follow whichever modes still carry the heat, so more scattering can raise them.", "The carriers' speed along a direction is only its part that way, and the figures that name no direction are of the mean.", "Branches are counted from the lowest at each wavevector.", "The phonons' mesh has 1,083 wavevectors, and a listed mode's share of the heat is that of all its equivalent wavevectors together. The modes nearest Γ also stand for the longer waves that the mesh misses, so their shares, and those of the lowest frequencies, depend on the mesh. The four-phonon rates are sampled at random, so the lifetime and share of a mode that is scattered mostly that way can be far off.", "Tunnelling between branches is in the conductivity, and is left out of the shares of the heat and of the medians. Tunnelling isn't calculated again for any figure in grains, with one isotope or without four-phonon scattering.", "The grains' walls are taken to scatter every phonon.", "The heat capacity and the diffusivity too are the vibrations' alone.", "The supercells' electrons are smeared by 0.2 eV, which weakens any anomaly that comes from the Fermi surface.", "Wavevectors q are in the reciprocal axes of the conventional cell."], "caution": "Some of these results are doubtful; see the notes after them.", "structure": {"cell": {"a": 2.885, "c": 13.117}, "sites": [["V", "4f", "1/3", "2/3", 0.5856], ["Al", "2c", "1/3", "2/3", 0.25], ["C", "2a", 0, 0, 0]], "relaxed_in": "r²SCAN", "starting_structure": "a calculated one from the Materials Project"}, "values": {"conductivity_W_per_m_K": 33, "conductivity_by_axis_W_per_m_K": {"a": 42, "b": 42, "c": 16}, "isotopically_pure_conductivity_W_per_m_K": 33, "conductivity_in_100_nm_grains_W_per_m_K": 24, "lattice_thermal_diffusivity_mm2_per_s": 10, "isochoric_heat_capacity_MJ_per_m3_K": 3.23, "heat_carriers": {"median_free_path_nm": 32, "median_speed_km_per_s": 3.4, "median_lifetime_ps": 9.1, "percent_of_heat_capacity_that_carries_half_the_heat": 7.1}, "heat_carriers_along_the_best_direction": {"median_speed_km_per_s": 2.6, "median_lifetime_ps": 9.5, "percent_of_heat_capacity_that_carries_half_the_heat": 4.2}, "heat_carriers_along_the_worst_direction": {"median_speed_km_per_s": 2.2, "median_lifetime_ps": 8.4, "percent_of_heat_capacity_that_carries_half_the_heat": 2.0}, "frequency_below_which_heat_is_carried_cm-1": {"50%": 208, "90%": 285}, "percent_of_heat_by_frequency_cm-1": {"0 to 50": 3, "50 to 100": 11, "100 to 150": 11, "150 to 200": 20, "200 to 250": 32, "250 to 300": 16, "300 to 350": 6, "over 350": 1}, "percent_of_heat_by_branch": {"1": 9, "2": 9, "3": 16, "4": 10, "5": 12, "6": 10, "7 to 24": 34}, "modes_that_carry_the_most_heat": [{"branch": 3, "at": "q = (1/19, 0, 0)", "equivalent_wavevectors": 6, "frequency_cm-1": 59, "speed_km_per_s": 8.3, "lifetime_ps": 30, "percent_of_heat": 2.3}, {"branch": 1, "at": "q = (1/19, 0, 1/3)", "equivalent_wavevectors": 12, "frequency_cm-1": 56, "speed_km_per_s": 5.0, "lifetime_ps": 23, "percent_of_heat": 1.4}, {"branch": 5, "at": "q = (2/19, 1/19, 1/3)", "equivalent_wavevectors": 24, "frequency_cm-1": 162, "speed_km_per_s": 6.4, "lifetime_ps": 9.6, "percent_of_heat": 1.4}, {"branch": 3, "at": "q = (1/19, 0, 1/3)", "equivalent_wavevectors": 12, "frequency_cm-1": 93, "speed_km_per_s": 7.0, "lifetime_ps": 10, "percent_of_heat": 1.3}, {"branch": 1, "at": "q = (1/19, 0, 0)", "equivalent_wavevectors": 6, "frequency_cm-1": 38, "speed_km_per_s": 5.2, "lifetime_ps": 39, "percent_of_heat": 1.2}, {"branch": 2, "at": "q = (1/19, 0, 1/3)", "equivalent_wavevectors": 12, "frequency_cm-1": 60, "speed_km_per_s": 5.2, "lifetime_ps": 15, "percent_of_heat": 1.0}, {"branch": 7, "at": "q = (3/19, 1/19, 1/3)", "equivalent_wavevectors": 24, "frequency_cm-1": 204, "speed_km_per_s": 4.5, "lifetime_ps": 14, "percent_of_heat": 1.0}, {"branch": 2, "at": "q = (1/19, 0, 0)", "equivalent_wavevectors": 6, "frequency_cm-1": 39, "speed_km_per_s": 5.6, "lifetime_ps": 28, "percent_of_heat": 1.0}], "heat_capacity_weighted_anharmonic_linewidth_percent_of_frequency": 0.66, "cubic_forces_at_classical_thermal_displacements_percent_of_harmonic": 17, "four_phonon_percent_of_heat_carrying_phonons_scattering": 24, "tunnelling_percent_of_conductivity": 1}, "ground_state": {"method": "r²SCAN", "program": "dft", "energy_above_hull_meV_per_atom": 0, "magnetic_order": "none"}, "notes_on_the_results": {"notes": ["Its phonons live so long that scattering by electrons, which is left out, may well dominate. So the conductivity may be several times too high, and fall too fast with temperature.", "The conductivity would be 51% higher without four-phonon scattering, and 11% lower in the relaxation-time approximation. The rise without four-phonon scattering is more than those collisions' share suggests, partly since it rests on modes with little other scattering, which are sampled coarsely.", "Our own correction for the longest sound waves, which phono3py's mesh samples poorly, gives 4% of the conductivity.", "A separate calculation of its harmonic spectrum, by frozen waves, found no imaginary mode at its own wavevectors."]}, "run_times": {"this_property": ["Drawing of randomly displaced supercells: 1 s on 4 vCPUs (AMD EPYC).", "r²SCAN single point, 82 runs: from 7 s (24 atoms, 50 k-points) to 79 s (40 atoms, 105 k-points) on 16 vCPUs, summing to 24 min.", "phono3py and FourPhonon, phonon Boltzmann transport with three-phonon scattering and randomly sampled four-phonon processes, after a fit of force constants to given forces (8 atoms, 1,083 three-phonon q-points): 90 s on 16 vCPUs (Intel Xeon).", "Together these used 6.9 vCPU-hours."]}}